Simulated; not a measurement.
{"formula": "NaTiP2O7", "space_group": "P2_1/c", "property": "orbital make-up of the electronic states", "method": {"name": "r²SCAN+U (U = 1.4 eV on Ti), with Löwdin's projections of the states", "program": "our DFT code", "known_error": "In our tests on eleven compounds of Cr to Ni, VASP's U, which acts on other orbitals than our DFT code's, gave the d states 1 to 9 points more of the valence edge, in one made the lowest empty state another band's, and moved the d states' centre up by up to 0.4 eV and the anion's p down by up to 0.6 in the five where those were compared, while another choice of orbitals often changes a share by 10 to 60% of itself."}, "notes": ["Our DFT code projects the states on free atoms' orbitals, made orthogonal by Löwdin's method, and our own script averages over energy, so counts and shares are approximate.", "A shell's centre is the mean energy of the middle 80% of its filled states, over all its element's atoms, and its marks are the means around their 10% and 90% points. Its count includes its share of the bonds, so a formally empty shell has one too.", "What a shell has below the lowest energy that is counted, as in the 2s bands of N, O and F, is left out, so its count can be short.", "Energies are from the valence-band top, and states are counted down to −12 eV. A shell may have gaps between its marks, so its centre is a mean and needn't be a level. Weight in a distant band can pull a mark far out, and the centre too.", "The U lowers the filled states of the shell that it acts on and raises the empty ones, so these figures depend on its size.", "The shares of the highest filled and the lowest empty state are means over any states that are degenerate with them. Those within 0.3 eV can differ, since a flatter band nearby can outweigh that state.", "The rest of the states lies in shells that aren't named, such as most elements' outer s, or in no orbital, as between the atoms. Most metals' empty p shells aren't projected on, so their neighbours' counts and shares take in part of that weight.", "The remaining notes are on the crystal's structure and ground state.", "r²SCAN+U can choose the wrong magnetic order, or give one to a crystal that really has none.", "A U can give moments to a compound with one d electron that really has none, as it does the metal SrVO₃, and VO₂, whose ions really pair."], "caution": "The crystal's structure or ground state is in some doubt; see the notes after the results.", "structure": {"cell": {"a": 8.714, "b": 5.255, "c": 13.383, "beta": 116.99}, "sites": [["Na", "4e", 0.0528, 0.2266, 0.1904], ["Ti", "4e", 0.2373, 0.2344, 0.971], ["P", "4e", 0.1848, 0.7186, 0.1153], ["P", "4e", 0.3308, 0.7454, 0.3538], ["O", "4e", 0.0223, 0.7221, 0.6282], ["O", "4e", 0.1922, 0.0618, 0.5903], ["O", "4e", 0.2088, 0.606, 0.5349], ["O", "4e", 0.2217, 0.5391, 0.8631], ["O", "4e", 0.2449, 0.0119, 0.8446], ["O", "4e", 0.3399, 0.7186, 0.737], ["O", "4e", 0.4844, 0.2429, 0.5571]], "relaxed_in": "r²SCAN+U (U = 1.4 eV on Ti)", "starting_structure": "a calculated one from the Materials Project"}, "values": {"filled_shells": {"Ti 3d": {"electrons_per_atom": 2.0, "centre_eV": -3.32, "lower_mark_eV": -8.2, "upper_mark_eV": -0.1}, "P 3p": {"electrons_per_atom": 1.0, "centre_eV": -7.47, "lower_mark_eV": -8.8, "upper_mark_eV": -4.8}, "O 2p": {"electrons_per_atom": 4.9, "centre_eV": -5.2, "lower_mark_eV": -8.4, "upper_mark_eV": -3.1}}, "shares_within_0.3_eV_of_the_valence_band_top_percent": {"Ti 3d": 84, "O 2p": 13, "P 3p": 1, "the rest": 3}, "shares_within_0.3_eV_of_the_conduction_band_bottom_percent": {"Ti 3d": 88, "O 2p": 8, "P 3p": 2, "the rest": 3}, "shares_of_the_highest_filled_state_percent": {"Ti 3d": 81, "O 2p": 16, "the rest": 2}, "shares_of_the_lowest_empty_state_percent": {"Ti 3d": 87, "O 2p": 5, "P 3p": 3, "the rest": 4}, "other_spins_edge_below_the_valence_band_top_eV": 2.64, "other_spins_edge_above_the_conduction_band_bottom_eV": 0.64, "top_and_bottom_have_opposite_spins": false}, "ground_state": {"method": "r²SCAN+U", "program": "our DFT code", "energy_above_hull_meV_per_atom": 0, "magnetic_order": "ferromagnetic", "kind_of_order_is_decided_in_this_method": false}, "notes_on_the_results": {"notes": ["The remaining notes are on the crystal's structure and ground state.", "The magnetic order is undecided, since the lowest states are too close to rank with confidence.", "The electrons with a U may settle in several states, and this is the lowest that a search found in this cell."]}, "run_times": {"this_property": ["Our DFT code, r²SCAN+U single point with density of states (44 atoms, 45 k-points, 385-point k-mesh for the density of states, spin-polarised): 7.0 min on 16 vCPUs (Intel Xeon)."]}}